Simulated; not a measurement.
{"film": "amorphous Ga–Zn oxide (Ga:Zn = 1:2)", "defect": "one added H", "method": "Plane-wave PAW DFT in VASP 6.6.1, with the potentials In_d, Ga_d_GW, Zn, O and H, at 450 eV, in a periodic amorphous cell of about 72 metal atoms, made self-consistent at the one k-point (¼, ¼, ¼). Each run begins with a rough one in PBEsol, which in a charged cell gives a BRMIX warning, as it starts from neutral atoms. Every run is a single point at a structure that r²SCAN relaxed in our DFT code, in a cell that a learned potential had quenched. A defect's structure is a minimum from a search about one site. It needn't be the lowest there, nor its charge the stable one. The cell has one defect for about 100 O, and a uniform background cancels any charge. Its O are matched to the perfect film's by the least movement, which also names any vacant site, and a distance from the defect is from the nearest of that site and its H. r²SCAN and LAK are meta-GGAs, and HSE06 is a screened hybrid. A shift is a core electron's binding energy, as XPS sees it, less its element's mean in the perfect cell. An initial-state shift has no hole, and is that of the depth of r²SCAN's 1s level, for the metals too. A shift with the hole comes from the cost in total energy of taking an electron from one atom's O 1s, In 3d, Ga 2p or Zn 2p shell and out of the cell, while the valence electrons relax, without spin, and the atoms and the other core electrons are held. That cost less the 1s level's depth is set against its mean over eight O, or two atoms of that metal, drawn at random from the perfect cell, and the difference is added to the initial-state shift. A defect's cell is aligned with the perfect one on the levels of the half of the atoms that lie furthest from the defect. The atoms described are any hydroxyl's O, the nearest metal to any H on metal and, where electrons are trapped, the nearby metal or pair of metals whose spheres gain most s electrons in r²SCAN. Beside an H, those must also match the metals that hold the electrons in our DFT code. If that leaves no O or no metal, the most changed one is added, which is that within 4 Å whose 1s level the defect moves most, up or down. In, Ga and Zn count as bonded to O within 2.65, 2.35 and 2.5 Å, and to H within 2.45, 2.2 and 2.25, and H to O within 1.3.", "film's_making": "The film is modelled by 7 cubic, periodic and stoichiometric cells of 156 atoms, with no surface and no hydrogen of their own. A learned potential cooled each from a melt, at 30 K/ps from 1,900 to 700 K, at no pressure. Most compositions were cooled more slowly, but those like this one then tend to crystallise. 1 more of this film's cells was dropped for beginning to crystallise. r²SCAN relaxed the cells to zero pressure, though a cube keeps a shear stress of about 1 GPa, and aged them: it put a vacancy (neutral, and +2) or a proton at each O, or a hydride beside each metal atom, relaxed, undid that and relaxed again, and kept any form that was over 0.04 eV lower with no O–O or metal–metal bond. A wider search can still find lower ones. A sputtered or ALD film isn't made so, and its structure may differ.", "known_errors": "An initial-state shift can have the wrong sign beside a defect: in our first 450 or so defects, r²SCAN's hole added 0.4 to 1.0 eV at a hydroxyl, and took 0.3 to 1.0 eV from a metal with trapped electrons, 0.2 ± 0.1 from a hydride's metal and 0.1 ± 0.2 from an O beside a vacancy. Beside a charged defect that was alone, with no free carriers, the shifts would be roughly 0.2 eV higher for each positive charge and lower for each negative one, which can be 100% of them, and that isn't added. The few drawn atoms leave the zero of the shifts with a hole unsure by about 0.04 eV, or 8% of a shift of 0.5 eV. In five defects' cells, a cutoff of 600 eV or four k-points moved r²SCAN's shifts by at most 0.01 eV, or 2% of their mean size. Between gases, such shifts were within about 5% of those of PySCF with all electrons, though each metal had only two or three gases. No larger cell was tried, and no second code has repeated a film.", "lab_check": "Against hydroxyls' measured O 1s shifts in eight crystalline hydroxides and oxyhydroxides, r²SCAN's were 14% (0.16 eV) off on average, mostly too small, which passes our bar of 25%. LAK's and HSE06's were 12% off. In amorphous InGaZnO₄, ZnGa₂O₄ and ZnAl₂O₄, seven separations of O 1s from a metal's line, less the same in that metal's own oxide, were 92% (0.23 eV) off in r²SCAN, which misses that bar, though the sources themselves scatter by 0.1 to 0.3 eV. The shifts of metal–metal bonds in GaSe and InSe had the right sign and were 33% too small, but are too few for a test. No shift at a vacancy or a hydride was checked.", "series": "XPS shifts: added H atoms in amorphous Ga–Zn oxide (Ga:Zn = 1:2)", "cell": {"name": "cell 6, site 147", "atoms_with_no_defect": "Ga24 Zn48 O84", "side_Å": 12.54, "film's_density_g/cm³": 5.14}, "charge": "+1", "hydrogen_is": "a hydroxyl", "atoms_within_4_Å_of_the_defect_or_described_below,_by_their_numbers_in_this_cell,_xyz_in_Å": "H 156: 0.00 0.00 0.00; O 96: 0.19 0.68 0.76; O 92: -0.15 -1.06 -1.05; Ga 4: 1.61 1.61 -0.03; Zn 44: -0.54 -0.23 2.35; Ga 0: 0.00 -2.43 0.14; Ga 21: -1.58 -0.57 -2.01; Zn 32: -2.20 1.49 0.55; O 147: -2.14 1.02 -1.33; O 87: -0.59 -2.07 1.81; O 82: 2.69 0.71 -1.26; O 127: 1.80 -2.64 -0.17; O 94: 0.74 3.01 -0.90; O 110: -2.51 0.31 2.10; O 100: 2.70 2.20 1.34; Ga 19: 2.36 0.40 -3.06; Zn 65: 2.13 -2.55 -2.05; O 152: 0.95 1.50 -3.51", "about_this_form": ["The perfect film here is a lower form of the cell, to which the search for this defect led, though the drawn atoms are the first form's."], "atoms": [{"line": "O 1s of atom 96", "is": "a hydroxyl's O", "neighbours_(and_how_many_O_each_metal_has)": "Ga at 1.88 Å (4 O), Zn at 1.98 Å (4 O); H at 1.037 Å", "from_the_defect_Å": 1.04, "in_the_perfect_film": "Ga at 1.81 Å (4 O), Zn at 1.88 Å (4 O), Zn at 2.06 Å (5 O)", "moved_from_there_Å": 0.33, "initial-state_shift_in_r²SCAN_eV": 0.78, "of_which_the_change_from_the_perfect_film_eV": 1.28, "shift_with_the_hole_eV": {"r²SCAN": 1.27, "LAK": 1.37, "HSE06": 1.29}}, {"line": "Zn 2p of atom 44", "is": "the most changed metal within 4 Å", "neighbours": "O at 1.89, 1.92, 1.98 and 2.06 Å; nearest metal Zn at 3.00 Å", "from_the_defect_Å": 2.43, "in_the_perfect_film": "O at 1.88, 1.90, 1.94 and 2.10 Å; nearest metal Zn at 2.81 Å", "moved_from_there_Å": 0.06, "initial-state_shift_in_r²SCAN_eV": 0.05, "of_which_the_change_from_the_perfect_film_eV": 0.42, "shift_with_the_hole_eV": {"r²SCAN": 0.12, "LAK": 0.08, "HSE06": 0.13}}], "other_atoms_within_4_Å": {"columns": "the atom (and its neighbours), its distance from the defect in Å, its initial-state shift in r²SCAN, and the change in that from the perfect film, in eV", "rows": ["O 92 (Ga2, was Ga2Zn) 1.49 -0.33 0.00", "Ga 4 (4 O) 2.28 0.40 0.40", "Ga 0 (4 O) 2.44 -0.38 -0.03", "Ga 21 (4 O) 2.62 -0.28 0.05", "Zn 32 (4 O, was 5 O) 2.71 -0.09 0.39", "O 147 (GaZn2) 2.72 -0.33 0.06", "O 87 (GaZn2) 2.81 -0.28 -0.01", "O 82 (Ga2Zn) 3.05 0.28 0.09", "O 127 (Ga2Zn) 3.20 0.10 0.27", "O 94 (Ga2Zn) 3.23 0.40 0.18", "O 110 (GaZn3) 3.28 0.37 0.39", "O 100 (Ga2Zn) 3.73 0.26 0.22", "Ga 19 (4 O) 3.89 0.15 0.04", "Zn 65 (4 O) 3.91 0.54 0.38", "O 152 (Ga2Zn2) 3.94 -0.26 0.01"]}, "initial-state_shifts_in_r²SCAN_of_the_cell's_83_O_other_than_a_hydroxyl's": {"mean_change_from_the_perfect_film_of_the_9_within_4_Å_eV": 0.14, "greatest_eV": {"here": 1.28, "at_the_same_sites_in_the_perfect_film": 1.26}, "number_over_+0.8_eV": {"here": 2, "at_the_same_sites_in_the_perfect_film": 2}}, "rough_addition_to_the_shifts_beside_the_defect_if_it_were_alone,_with_no_background_or_free_carriers,_as_a_point_charge_in_the_film's_calculated_static_permittivity_eV": 0.25, "mean_seconds_for_one_hole_on_16_vCPUs,_with_the_last_two_starting_from_r²SCAN's_orbitals": {"the start in PBEsol": 183, "r²SCAN": 246, "LAK": 261, "HSE06": 2178}, "run_times": ["r²SCAN ground state, with core levels and field gradients, in VASP, 2 runs (156 to 157 atoms): 392 to 408 s each on 16 vCPUs (AMD EPYC, Intel Xeon).", "single points with a core hole in r²SCAN, then LAK, then HSE06, in VASP, 2 runs (157 atoms): 2,626 to 3,114 s each on 16 vCPUs (AMD EPYC).", "LAK ground state, with core levels and field gradients, in VASP (157 atoms): 700 s on 16 vCPUs (Intel Xeon).", "HSE06 ground state, with core levels and field gradients, in VASP (157 atoms): 1,845 s on 16 vCPUs (Intel Xeon)."]}